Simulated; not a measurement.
{"formula": "BaCa2Ti2O7", "space_group": "I4/mmm", "property": "orbital make-up of the electronic states", "method": {"name": "r²SCAN, with Löwdin's projections of the states", "program": "our DFT code", "known_error": "In our tests on 61 crystals, our DFT code and VASP agreed within 0.05 eV on a centre and 1 point on a share nine times in ten, but another choice of orbitals often changes a share by 10 to 60% of itself, and typically moves a centre by 0.1 eV, or by 0.3 for an early metal's d and 0.7 for a metal's p."}, "notes": ["Our DFT code projects the states on free atoms' orbitals, made orthogonal by Löwdin's method, and our own script averages over energy, so counts and shares are approximate.", "A shell's centre is the mean energy of the middle 80% of its filled states, over all its element's atoms, and its marks are the means around their 10% and 90% points. Its count includes its share of the bonds, so a formally empty shell has one too.", "What a shell has below the lowest energy that is counted, as in the 2s bands of N, O and F, is left out, so its count can be short.", "Energies are from the valence-band top, and states are counted down to −12 eV, or −17 for Ba 5p. A shell may have gaps between its marks, so its centre is a mean and needn't be a level. Weight in a distant band can pull a mark far out, and the centre too.", "The shares of the highest filled and the lowest empty state are means over any states that are degenerate with them. Those within 0.3 eV can differ, since a flatter band nearby can outweigh that state.", "The rest of the states lies in shells that aren't named, such as most elements' outer s, or in no orbital, as between the atoms. Most metals' empty p shells aren't projected on, so their neighbours' counts and shares take in part of that weight.", "The empty d shells of Ba and Ca are projected on for the shares, and not for the counts.", "The d shells of Ba and Ca are wide enough to take in part of the neighbours' states, so their weight in the filled states can be too high.", "These states are calculated without spin–orbit coupling, which would split Ba 5p.", "The remaining notes are on the crystal's structure and ground state.", "The gap in r²SCAN is typically 20 to 30% too narrow, by our tests."], "values": {"filled_shells": {"Ba 5p": {"electrons_per_atom": 5.9, "centre_eV": -10.19, "lower_mark_eV": -10.5, "upper_mark_eV": -8.1}, "Ti 3d": {"electrons_per_atom": 2.0, "centre_eV": -3.25, "lower_mark_eV": -4.4, "upper_mark_eV": -1.7}, "O 2p": {"electrons_per_atom": 5.1, "centre_eV": -2.14, "lower_mark_eV": -3.9, "upper_mark_eV": -0.6}}, "shares_within_0.3_eV_of_the_valence_band_top_percent": {"O 2p": 95, "Ca 3d": 1, "Ba 5d": 1, "the rest": 2}, "shares_within_0.3_eV_of_the_conduction_band_bottom_percent": {"Ti 3d": 93, "O 2p": 3, "Ca 3d": 3, "Ba 5d": 1}, "shares_of_the_highest_filled_state_percent": {"O 2p": 97, "the rest": 2}, "shares_of_the_lowest_empty_state_percent": {"Ti 3d": 95, "Ca 3d": 3, "Ba 5d": 2}}, "structure": {"cell": {"a": 3.914, "c": 19.777}, "sites": [["Ba", "2a", 0, 0, 0], ["Ca", "4e", 0, 0, 0.1855], ["Ti", "4e", 0, 0, 0.3945], ["O", "2b", 0, 0, 0.5], ["O", "4e", 0, 0, 0.2989], ["O", "8g", 0, 0.5, 0.1052]], "relaxed_in": "r²SCAN", "starting_structure": "a calculated one, made by putting other elements into a structure from the Materials Project or the Crystallography Open Database and relaxing it with the learned potential PET-OMat"}, "ground_state": {"method": "r²SCAN", "program": "our DFT code", "energy_above_hull_meV_per_atom": 26, "magnetic_order": "none"}, "notes_on_the_results": {"notes": ["The highest energy at which Ba 5p holds most of the states is −9.85 eV, and the next band begins 5.05 eV above that."]}, "run_times": {"this_property": ["Our DFT code, r²SCAN single point with density of states, 2 runs (12 atoms, 7×7×7 k-mesh, 15×15×15 k-mesh for the density of states): 16 s each on 16 vCPUs (AMD EPYC).", "Of these, the runs added for the analysis of the shells (methods run: r²SCAN) used 4.3 vCPU-minutes.", "Of these, the runs added for the analysis of the band edges (methods run: r²SCAN) used 4.3 vCPU-minutes.", "A calculation may also rest on runs that weren't added for it."]}}